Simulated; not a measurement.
{"formula": "MnZn", "space_group": "Pm-3m", "property": "surface energy and work function", "of": {"face": "(1 1 1)", "terminations": ["Mn, with Zn at 0.88 Å beneath it as cut", "Zn, with Mn at 0.88 Å beneath it as cut"]}, "method": {"name": "r²SCAN on a slab", "program": "dft", "known_error": "In our r²SCAN tests on four faces of Fe and Ni, work functions were 0.25 to 1.0 eV too low, and Fe's mean surface energy matched measurement; other magnets' are untested."}, "notes": ["The slab was started in the crystal's magnetic order, and no other was tried at the face.", "The surface stress is rough: in our test on one face of a metal, it went from 0.8 to 1.9 N/m with the mesh and the thickness.", "The moments are sizes, for each element's outermost atoms, however deep those lie. Each is within a sphere whose radius is about 0.4 of its atom's shortest bond, so a change in that bond at the face changes the value by that alone.", "The cut breaks 37.4 Mn–Zn (2.64 Å), 18.7 Mn–Mn (3.04 Å) and 18.7 Zn–Zn (3.04 Å) bonds per nm², for the two new faces together.", "The slab's two sides differ, so its energy and stress are their means, and any pair of numbers is in the order of the terminations.", "The slab is bare and stoichiometric. A learned potential (PET-OMat) chose its cut and starting positions, from which r²SCAN relaxed it, with its middle held. A reconstruction may have been missed, and no other thickness was tried.", "The remaining notes are on the crystal's structure and ground state.", "r²SCAN can give a metal moments that are too large, or that the real one lacks, and can choose the wrong order.", "r²SCAN's large moments on Mn made several metals' volumes over 5% too large in our tests."], "values": {"mean_surface_energy_J_per_m2": 1.76, "work_function_eV": [3.74, 4.4], "mean_tensile_surface_stress_averaged_over_directions_N_per_m": 0.6, "outer_atoms_move_out_from_slab_middle_A": [{"Mn": -0.09}, {"Zn": -0.09}], "moment_within_spheres_of_topmost_atoms_μB": [{"Mn": 4.12}, {"Mn": 3.9}], "their_moment_within_spheres_in_the_crystal_μB": [{"Mn": 3.82}, {"Mn": 3.82}]}, "structure": {"cell": {"a": 3.043}, "sites": [["Mn", "1a", 0, 0, 0], ["Zn", "1b", 0.5, 0.5, 0.5]], "relaxed_in": "r²SCAN", "starting_structure": "a measured one from the Crystallography Open Database", "slab": {"atoms": 12, "thickness_A": 10.5, "surface_cell": {"a": 4.3, "b": 4.3, "gamma": 120.0}}}, "ground_state": {"method": "r²SCAN", "program": "dft", "energy_above_hull_meV_per_atom": 0, "magnetic_order": "antiferromagnetic"}, "notes_on_the_results": {"notes": ["Another cut of this face gives 1.69 J/m².", "Another cut of this face gives 1.65 J/m²."]}, "run_times": {"this_property": ["The learned potential PET-OMat, first guess at the structure, which DFT may not use (4 atoms): 8 s on 4 vCPUs (AMD EPYC).", "The learned potential PET-OMat, screening and relaxations of candidate slabs, 3 runs (at most 96 atoms): from 24 s (1 face) to 87 s (7 faces) on 16 vCPUs (AMD EPYC), summing to 2.3 min.", "r²SCAN relaxation in a fixed cell, 2 runs (spin-polarised, cell with vacuum, 4 steps): 40 s (16 atoms, 81 k-points) and 55 s (20 atoms, 54 k-points) on 4 vCPUs (Intel Xeon).", "r²SCAN single point, 4 runs (spin-polarised): from 24 s (4 atoms, 3,718 k-points) to 83 s (20 atoms, 117 k-points, cell with vacuum) on 4 vCPUs (Intel Xeon 6975P-C), summing to 3.4 min.", "r²SCAN relaxation in a fixed cell, 3 runs (spin-polarised, cell with vacuum): from 14 s (12 atoms, 81 k-points, 4 steps) to 76 s (24 atoms, 45 k-points, 5 steps) on 16 vCPUs (AMD EPYC), summing to 2.3 min.", "r²SCAN single point, 4 runs (spin-polarised): from 17 s (12 atoms, 169 k-points, cell with vacuum) to 94 s (24 atoms, 104 k-points, cell with vacuum) on 16 vCPUs (AMD EPYC), summing to 3.4 min.", "r²SCAN single point (4 atoms, 3,211 k-points, spin-polarised): 29 s on 4 vCPUs (AMD EPYC).", "Together these used 2.5 vCPU-hours.", "These runs were for 5 cuts of its faces together."]}}